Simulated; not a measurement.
{"formula": "Na3Eu(PO4)2", "space_group": "C2/m", "property": "orbital make-up of the electronic states", "method": {"name": "r²SCAN, with Löwdin's projections of the states", "program": "our DFT code", "known_error": "In our tests on 61 crystals, our DFT code and VASP agreed within 0.05 eV on a centre and 1 point on a share nine times in ten, but another choice of orbitals often changes a share by 10 to 60% of itself, and typically moves a centre by 0.1 eV, or by 0.3 for an early metal's d and 0.7 for a metal's p."}, "notes": ["Our DFT code projects the states on free atoms' orbitals, made orthogonal by Löwdin's method, and our own script averages over energy, so counts and shares are approximate.", "A shell's centre is the mean energy of the middle 80% of its filled states, over all its element's atoms, and its marks are the means around their 10% and 90% points. Its count includes its share of the bonds, so a formally empty shell has one too.", "What a shell has below the lowest energy that is counted, as in the 2s bands of N, O and F, is left out, so its count can be short.", "Energies are from the valence-band top, and states are counted down to −12 eV. A shell may have gaps between its marks, so its centre is a mean and needn't be a level. Weight in a distant band can pull a mark far out, and the centre too.", "The shares of the highest filled and the lowest empty state are means over any states that are degenerate with them. Those within 0.3 eV can differ, since a flatter band nearby can outweigh that state.", "The rest of the states lies in shells that aren't named, such as most elements' outer s, or in no orbital, as between the atoms. Most metals' empty p shells aren't projected on, so their neighbours' counts and shares take in part of that weight.", "The d shell of Eu is wide enough to take in part of the neighbours' states, so its weight in the filled states can be too high.", "These states are calculated without spin–orbit coupling, which would split Eu 4f.", "The remaining notes are on the crystal's structure and ground state.", "r²SCAN puts Eu's filled 4f levels too high, which narrows the gap of a compound of divalent Eu or closes it, and its volume can be 5% too small. It also binds trivalent Eu too weakly, by about 0.6 eV for each Eu atom beyond its usual error, in our test against measurement.", "Beside the open 4f shell of trivalent Ce, Eu or Yb, the gap in r²SCAN usually opens at the 4f levels, and was 4 to 8 times too narrow in our tests on five oxides.", "r²SCAN can choose the wrong magnetic order, or give one to a crystal that really has none."], "caution": "The crystal's structure or ground state is in some doubt; see the notes after the results.", "structure": {"cell": {"a": 8.905, "b": 5.688, "c": 6.839, "beta": 93.41}, "sites": [["Na", "2a", 0, 0, 0], ["Na", "4i", 0.3217, 0, 0.1824], ["Eu", "2c", 0, 0, 0.5], ["P", "4i", 0.3442, 0, 0.7109], ["O", "4i", 0.2218, 0, 0.8583], ["O", "4i", 0.2685, 0, 0.5033], ["O", "8j", 0.053, 0.2807, 0.2583]], "relaxed_in": "r²SCAN", "starting_structure": "a calculated one, made by putting other elements into a structure from the Materials Project or the Crystallography Open Database and relaxing it with the learned potential PET-OMat"}, "values": {"filled_shells": {"Eu 5d": {"electrons_per_atom": 1.1, "centre_eV": -3.42, "lower_mark_eV": -6.1, "upper_mark_eV": -1.0}, "Eu 4f": {"electrons_per_atom": 6.2, "centre_eV": -0.9, "lower_mark_eV": -1.6, "upper_mark_eV": -0.2}, "P 3p": {"electrons_per_atom": 1.1, "centre_eV": -4.86, "lower_mark_eV": -5.3, "upper_mark_eV": -3.3}, "O 2p": {"electrons_per_atom": 5.0, "centre_eV": -2.52, "lower_mark_eV": -5.5, "upper_mark_eV": -0.5}}, "shares_within_0.3_eV_of_the_valence_band_top_percent": {"O 2p": 64, "Eu 4f": 34, "the rest": 2}, "shares_within_0.3_eV_of_the_conduction_band_bottom_percent": {"Eu 4f": 81, "O 2p": 17, "the rest": 2}, "shares_of_the_highest_filled_state_percent": {"O 2p": 57, "Eu 4f": 41, "the rest": 2}, "shares_of_the_lowest_empty_state_percent": {"Eu 4f": 84, "O 2p": 13, "the rest": 2}}, "ground_state": {"method": "r²SCAN", "program": "our DFT code", "energy_above_hull_meV_per_atom": 11, "magnetic_order": "antiferromagnetic", "kind_of_order_is_decided_in_this_method": false}, "notes_on_the_results": {"notes": ["The remaining notes are on the crystal's structure and ground state.", "The crystal lies 11 meV per atom above another structure of this formula, one built by analogy with a form of K₃EuP₂O₈, in space group P2_1.", "Its Eu has a moment of about 6 μB, which marks it as trivalent, or nearly so. The real trivalent ion has no moment in its ground state, since its orbital moment, which is left out here, cancels its spin. r²SCAN also puts its one empty majority-spin 4f level at or just above the Fermi level, which closes any real gap or makes it far too narrow.", "The magnetic order is undecided, since the lowest states are too close to rank with confidence.", "The gap depends on the order: in r²SCAN and on the same k-points, another state, with a net moment of 6.0 μB per formula unit, has a gap that is 0.19 eV narrower."]}, "run_times": {"this_property": ["Our DFT code, r²SCAN single point with density of states (28 atoms, 96 k-points, 588-point k-mesh for the density of states, spin-polarised): 2.5 min on 16 vCPUs (Intel Xeon)."]}}